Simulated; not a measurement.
{"defect": "a dangling bond on C, backed by three Si", "passivant": "P in place of the C", "place": "1.1 Å into the 4H-SiC from interface 2, the C face, (000-1), of 4H-SiC under Al₂O₃", "stack": "Al₂O₃ on 4H-SiC(0001)", "series": ["one dangling bond's passivants (at H172, a dangling bond on C, backed by three Si) in a stack of Al₂O₃ on 4H-SiC(0001), by the passivant"], "model": "The clean cell has 285 atoms and is 11.1 × 11.1 Å in the plane. It repeats 12 Å of 4H-SiC and 12 Å of amorphous Al₂O₃, with no vacuum. The cell is a periodic stack of 12 Å of 4H-SiC(0001), at its own r²SCAN lattice in the plane, and 12 Å of amorphous Al₂O₃, of about 3.1 g/cm³. The channel's two faces have 13 Si–O, 7 C–Al, 6 C–O, 2 C–H and 2 Si–H bonds. The film has just enough oxygen to close every shell. The learned potentials NEP89 and PET-MAD melted the film and cooled it over about 90 ps, with restraints that kept the faces' chosen bonds, the layers and a small dipole, and kept it from crystallising. It was chosen from several such quenches for a clean gap and a weak field in the channel, in r²SCAN. r²SCAN made and undid 12 defects in it, to let it settle, and relaxed its atoms and its period. A real interface has many local structures, and this is only one model. The disorder of so small a cell leaves a built-in field of about 0.9 V/nm in the film, in HSE06, which shifts its levels with depth.", "method": "Plane-wave PAW DFT in our DFT code, with waves that fade out about a cutoff of 510 eV and end at 561, the one k-point (¼, ¼, ¼) and 0.01 eV of Gaussian smearing. The meta-GGA r²SCAN and the screened hybrid HSE06 each relaxed all the atoms, at a fixed lattice. The learned potential PET-MAD, which knows no charge, relaxed 12 starts of the bare defect and 17 with the passivant, and proposed their forms. Rough neutral single points, and then the relaxed states' orbitals, suggested which charges could be stable with the Fermi level between about -1.6 and 3.2 eV on HSE06's scale below. No charge past ±4 was tried, nor past ±2 in a cell that differs from the clean one only by an O atom or an added H. r²SCAN relaxed the likeliest forms, and any that were built by rule, with the charge +1, 0 or −1 when bare and +4, +3, +2, +1 or 0 with the passivant. HSE06 relaxed the lowest of them, and further starts. Each charge's lowest state was then solved again with a free spin and a search for lower electronic states. A charge counts only if it stays at the defect, and its periodic images are removed by this study's own solution of Komsa and Pasquarello's model for layered dielectrics. The single points are only of the charges that HSE06 holds. So small a cell can't show a shallow level. A layer's band edges are calculated apart, in the same functional on a k-mesh, and lined up by the potential at its inner atoms. They are the bulk material's, and lack a thin layer's confinement, though a monolayer's are those of the lone sheet. A crystal's have r²SCAN's shift from spin–orbit coupling, which nothing else has, and a glass's lie in the tails of its bands. No energy has vibrations or temperature.", "known_errors": "Against 10 measured activation energies of H₂'s reaction with dangling bonds and of the H's loss, with zero-point terms, HSE06 was 0.35 eV off on average (16% of their size). That missed our marks, but beat predicting no change between like cases. The others' mean misses were: HISS 0.36 eV (17%), r²SCAN 0.39 eV (18%). At the Si and Ge of a channel, its barriers counted from H₂ in the gas were on average 0.33 eV too low (21%), and its energies to free an H atom 0.48 eV too high (18%). Some of the measured barriers count from H₂ dissolved in the oxide, which could move that first error by 0.1 eV (6%) either way. Those are all in Si, SiGe, SiC or SiO₂, and no other material's, passivant's or step's energy was checked. r²SCAN's anharmonic X–H stretches were on average 2.6% from 12 measured ones, some of them on free surfaces. That failed our check, as it did no better between like cases than predicting no change. Against 10 measured levels of dangling bonds at Si and SiC under SiO₂, HSE06 was 0.58 eV off on average (28% of the gap). That failed our check, as it did no better between like cases than predicting no change. On Si its +1/0 levels were on average 0.31 eV too low (28%), and its 0/−1 levels 0.13 eV too high (12%). On SiC those of a C adatom over a second-layer C, which may not be the measured centre, were 2.01 eV too high (62%). On the hollow site, which was tried afterwards, its +1/0 level was 0.43 eV too low (13%), and its 0/−1 level 0.92 eV too high (28%). Against 46 measured levels of main-group defects in bulk crystals, placed in the middle of such stacks' channels, HSE06 gave a value for 43, and was 0.13 eV off on average (7% of the gap). That missed our marks, but beat predicting no change between like cases. Against 24 measured levels of transition metals placed likewise, HSE06 was 0.18 eV off on average (13% of the gap). That passed our check. Against 9 measured levels in insulators, which are less surely assigned, HSE06 gave a value for 7, and was 0.54 eV off on average (8% of the insulator's calculated gap), mostly too low. That missed our marks, but beat predicting no change between like cases. Against 36 measured valence offsets at insulators, HSE06 was 0.73 eV off on average (36% of their size), mostly too low. That missed our marks, but beat predicting no change between like cases. HSE06's isotropic hyperfine couplings were a median of 22% from 9 measured ones. That missed our marks, but beat predicting no change between like cases. This stack's HSE06 barrier for holes from 4H-SiC into amorphous Al₂O₃, at its (0001) face, is 0.25 eV (14%) under one laboratory's measurement. This stack's HSE06 barrier for electrons from 4H-SiC into amorphous Al₂O₃, at its (0001) face, is 0.89 eV (57%) under one laboratory's measurement. A 4×4 k-mesh moved r²SCAN's formation energies of seven defects by up to 0.03 eV (about 1%) in a stack on Si that is 12 Å wide, and a Si vacancy's by 0.18 eV (about 5%) in one of 11 Å. The search for forms had one round unless the method says two, and it can miss a lower one, above all in a glass. After one round, a harder search put some charge over 0.1 eV lower in r²SCAN in 18 of 70 random defects, by 0.55 eV on average (19% of those formation energies) and up to 1.3. After two, a third round did so in 8 of 50 others, by 0.47 eV on average (23% of those formation energies) and up to 1.0. A state with fewer than two unpaired electrons had our DFT code's light search for lower electronic states, and its standard one lowered none of 180 such states. In 139 defects, VASP's r²SCAN levels on the same structures differed by 0.02 eV on average (0.8% of the first layer's HSE06 gap). In 73 cases drawn at random, a wider search from another seed found a passivated form over 0.1 eV lower in r²SCAN for 21, by up to 3.44 eV (74% of its binding energy). In 69 cases, VASP's r²SCAN binding energy on the same structures differed by 0.03 eV on average (0.5%).", "notes": ["In HSE06 the conduction band of amorphous Al₂O₃ reaches into the gap of 4H-SiC, to 2.97 eV, so a level or a Fermi level over that lies in that band.", "Bare: At a level outside the gap of 4H-SiC, one of the two charges would in time give its carrier to those bands. It stays at the defect here, since this thin cell's gap is wider or its own atoms hold it.", "With the passivant: Other charges were tried only in r²SCAN, which gave none that HSE06 took up. This cell can't show a shallow level."], "conventions": "Edges, levels and orbitals count from each functional's own valence edge of 4H-SiC, where that layer comes nearest to the bare defect. A built-in field makes that edge vary with depth, which moves any energy that changes the charge. A binding energy is what it takes to remove the passivant, and a reaction energy is negative where passivation gives energy off. A solid element has its r²SCAN structure, a dense k-mesh, and no spin unless it's Cr, Mn, Fe, Co or Ni. An energy at an edge or at mid-gap has the Fermi level there in 4H-SiC, and each defect in its lowest held charge. Atoms keep their numbers in the clean stack, added ones follow those, and z runs across the layers. Each near atom is at its periodic image nearest the defect, so a bond may cross the cell's edge. An IAO charge is an atom's charge in our DFT code's intrinsic atomic orbitals.", "band_edges_eV": {"HSE06": {"4H-SiC": {"valence": 0.0, "conduction": 3.13}, "amorphous Al₂O₃": {"valence": -2.47, "conduction": 2.97}}, "HISS": {"4H-SiC": {"valence": 0.0, "conduction": 3.67}, "amorphous Al₂O₃": {"valence": -2.8, "conduction": 3.71}}, "TASK": {"4H-SiC": {"valence": 0.0, "conduction": 2.96}, "amorphous Al₂O₃": {"valence": -2.29, "conduction": 3.83}}, "r²SCAN": {"4H-SiC": {"valence": 0.0, "conduction": 2.6}, "amorphous Al₂O₃": {"valence": -2.04, "conduction": 2.34}}, "G₀W₀ from HSE06, in the bulk crystal, on HSE06's scale, with no like correction to the defect's levels": {"known_error": "G₀W₀'s edges aren't shown to be better than the hybrids'. It has no vertex terms or vibrations, its gap of Si is 1.41 eV, or 26% over the 1.12 measured at room temperature, and a start from r²SCAN made seven crystals' gaps 6 to 15% narrower.", "4H-SiC": {"valence": -0.68, "conduction": 3.01}}}, "reaction_energy_at_mid-gap_eV": {"exchanging atoms with black P and graphite": {"HSE06": -0.55, "HISS": -0.7, "r²SCAN": -0.25}}, "effect on the gap of 4H-SiC": {"bare, it has a deep level in the gap; with the passivant, it is neutral across the gap": ["HSE06", "HISS", "r²SCAN"]}, "lowest_held_charges_as_the_Fermi_level_rises_through_that_gap": {"bare": {"HSE06": ["0", "−1"], "HISS": ["0", "−1"], "TASK": ["0", "−1"], "r²SCAN": ["0", "−1"]}, "passivated": {"HSE06": ["0"], "HISS": ["0"], "r²SCAN": ["0"]}}, "charge_transition_levels_eV": {"bare": {"+1/0": {"HSE06": -0.11, "HISS": -0.06, "TASK": -0.37}, "0/−1": {"HSE06": 1.27, "HISS": 1.71, "TASK": 0.77, "r²SCAN": 0.94}}, "passivated": "No deep level was found."}, "agreement_of_the_functionals": {"all_give_the_reaction_with_the_elements_one_sign": true, "all_give_one_effect_on_the_gap": true}, "bare_at_mid-gap_in_HSE06": [{"charge": "−1", "net_spin_moment_mu_B": 0, "atoms": [{"atom": "C14", "bonds_angstrom": {"Si28": 1.824, "Si26": 1.85, "Si29": 1.853, "Al261": 2.332}, "bond_angles_degrees": [72.5, 107.5, 108.7, 108.9, 114.3, 134.2], "iao_charge": -1.11, "iao_charge_in_the_clean_stack": -0.97}], "new_bonds_angstrom": {"C14–Al261": 2.33, "O256–Al261": 2.27}, "largest_move_of_a_host_atom_angstrom": {"within 5 Å": 0.64, "beyond": 0.22}, "localised_orbitals": [{"eV": 0.4, "spin": "both", "filling": 1.0, "share_on_the_near_atoms": 0.59, "largest_shares": {"C14": 0.23, "C3": 0.05, "O168": 0.04}}], "included_correction_for_periodic_images_eV": 0.11}], "passivated_in_HSE06": [{"charge": "0", "net_spin_moment_mu_B": 0, "atoms": [{"atom": "P286", "bonds_angstrom": {"Si29": 2.166, "Si26": 2.167, "Si28": 2.175, "Al261": 2.66}, "bond_angles_degrees": [65.7, 98.1, 98.7, 103.0, 114.1, 141.2], "iao_charge": -0.29}], "new_bonds_angstrom": {"Si26–P286": 2.17, "Si28–P286": 2.17, "Si29–P286": 2.17, "Al261–P286": 2.66}, "largest_move_of_a_host_atom_angstrom": {"within 5 Å": 0.15, "beyond": 0.05}, "included_correction_for_periodic_images_eV": 0.0, "near_atoms_angstrom": {"P286": [0.0, 0.0, 0.0], "Si29": [0.49, 1.85, 1.01], "Si26": [-1.87, -0.58, 0.93], "Si28": [1.32, -1.33, 1.1], "Al261": [1.12, -1.9, -1.49], "O266": [-0.47, -1.63, -2.35], "O256": [1.38, 0.6, -2.57], "O168": [2.72, -0.98, -1.02], "C13": [0.87, -2.94, 0.24], "C3": [2.96, -0.75, 0.39], "C15": [-0.81, 2.97, 0.26], "C4": [2.1, 2.26, 0.22], "C11": [-3.04, 0.68, 0.25], "O173": [-0.34, 2.92, -1.12], "O190": [-1.41, 1.16, -2.57], "C10": [-2.19, -2.28, 0.22], "Al249": [1.4, 2.27, -1.74]}}], "charges_tried_and_not_held_with_the_passivant": {"r²SCAN": {"+4": "a hole lay in the stack's own filled states, wholly or in part", "+3": "a hole lay in the stack's own filled states, wholly or in part", "+2": "a hole lay in the stack's own filled states, wholly or in part", "+1": "a hole lay in the stack's own filled states, wholly or in part"}}, "run_times": ["r²SCAN relaxation in our DFT code, 7 runs (284 to 285 atoms): 49 to 166 s each on 16 vCPUs (AMD EPYC, Intel Xeon).", "search of the defect's forms with the learned potential PET-MAD, 2 runs (284 atoms): 201 to 464 s each on 16 vCPUs (AMD EPYC, Intel Xeon).", "r²SCAN single point with a search for lower states in our DFT code, 4 runs (284 to 285 atoms): 80 to 241 s each on 16 vCPUs (AMD EPYC, Intel Xeon).", "r²SCAN rough single points on the proposed forms in our DFT code, 3 runs (284 atoms): 16 to 87 s each on 16 vCPUs (AMD EPYC, Intel Xeon).", "HSE06 relaxation in our DFT code, 4 runs (284 to 285 atoms): 221 to 418 s each on 16 vCPUs (AMD EPYC, Intel Xeon).", "HSE06 single point with a search for lower states in our DFT code, 4 runs (284 to 285 atoms): 27 to 33 s each on one H200.", "HISS single point with a search for lower states in our DFT code, 4 runs (284 to 285 atoms): 41 to 77 s each on one H200.", "TASK single point with a search for lower states in our DFT code, 4 runs (284 to 285 atoms): 85 to 245 s each on 16 vCPUs (AMD EPYC, Intel Xeon).", "r²SCAN relaxation in our DFT code, 7 runs (284 atoms): 12 to 26 s each on one H100.", "r²SCAN single point with a search for lower states in our DFT code (284 atoms): 11 s on one H100.", "HSE06 relaxation in our DFT code (284 atoms): 14 s on one H100.", "HSE06 single point with a search for lower states in our DFT code (284 atoms): 33 s on one H100.", "HISS single point with a search for lower states in our DFT code (284 atoms): 52 s on one H100."]}